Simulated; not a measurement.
{"formula": "RbCuO2", "space_group": "Cmcm", "property": "infrared spectrum", "method": {"name": "r²SCAN, from the harmonic vibrations at Γ and the Born charges", "program": "dft", "known_error": "In our tests of r²SCAN on 200 measured infrared and Raman lines of 41 crystals, half of the frequencies were within 1.6% and nine in ten within 7%, soft ones worst, but no intensity was compared with a measurement."}, "notes": ["By symmetry, the optical modes are 4Ag + 3B1g + B2g + 4B3g, seen in Raman spectra alone; 3B1u + 3B2u + 2B3u, seen in infrared spectra alone; and Au, seen in neither.", "Only a few kinds of bond are examined in naming a mode's motion, so it may also stretch others.", "The lines are at their harmonic, transverse frequencies. Stability away from Γ wasn't calculated. Intensities are areas, averaged over directions and for a mole of the formula as it's written. A relative one has the largest as 100, and is null where symmetry forbids the line. Brackets give the direction of the field that is absorbed. Only the main shares of the kinetic energy are given.", "The remaining notes are on the crystal's structure and ground state.", "In our tests on oxides and fluorides of Cu or Ag that is beyond divalent, the gap in r²SCAN was typically 45 to 65% narrower than HSE06's, which may itself be too wide."], "structure": {"cell": {"a": 4.84, "b": 11.878, "c": 5.407}, "sites": [["Rb", "4c", 0, 0.1915, 0.25], ["Cu", "4c", 0, 0.498, 0.25], ["O", "8f", 0, 0.3976, -0.0038]], "relaxed_in": "r²SCAN", "starting_structure": "a measured one from the Crystallography Open Database"}, "values": {"infrared_active_lines": 8, "strongest_line_cm-1": 617, "its_intensity_km_per_mol": 1171, "total_intensity_km_per_mol": 1463, "highest_polar_longitudinal_frequency_cm-1": 719, "lines": [{"frequency_cm-1": 69, "symmetry": "B1g", "relative_intensity": null, "raman_active": true, "kinetic_energy": "Rb 60%, O 39%"}, {"frequency_cm-1": 75, "symmetry": "B1u (∥ c)", "relative_intensity": 1, "raman_active": false, "kinetic_energy": "Rb 53%, Cu 33%"}, {"frequency_cm-1": 83, "symmetry": "B3g", "relative_intensity": null, "raman_active": true, "kinetic_energy": "Rb 100%"}, {"frequency_cm-1": 96, "symmetry": "Ag", "relative_intensity": null, "raman_active": true, "kinetic_energy": "Rb 100%"}, {"frequency_cm-1": 110, "symmetry": "B3u (∥ a)", "relative_intensity": 3, "raman_active": false, "kinetic_energy": "Rb 53%, Cu 34%"}, {"frequency_cm-1": 128, "symmetry": "B1g", "relative_intensity": null, "raman_active": true, "kinetic_energy": "O 61%, Rb 39%"}, {"frequency_cm-1": 131, "symmetry": "Au", "relative_intensity": null, "raman_active": false, "kinetic_energy": "O 100%"}, {"frequency_cm-1": 133, "symmetry": "B2u (∥ b)", "relative_intensity": 4, "raman_active": false, "kinetic_energy": "Rb 53%, Cu 32%, O 16%"}, {"frequency_cm-1": 195, "symmetry": "B1g", "relative_intensity": null, "raman_active": true, "kinetic_energy": "Cu 100%"}, {"frequency_cm-1": 236, "symmetry": "B2g", "relative_intensity": null, "raman_active": true, "kinetic_energy": "O 100%"}, {"frequency_cm-1": 269, "symmetry": "Ag", "relative_intensity": null, "raman_active": true, "kinetic_energy": "Cu 79%, O 21%"}, {"frequency_cm-1": 335, "symmetry": "B3u (∥ a)", "relative_intensity": 4, "raman_active": false, "kinetic_energy": "O 69%, Cu 31%"}, {"frequency_cm-1": 375, "symmetry": "B3g", "relative_intensity": null, "raman_active": true, "kinetic_energy": "Cu 73%, O 27%"}, {"frequency_cm-1": 478, "symmetry": "B1u (∥ c)", "relative_intensity": 0, "raman_active": false, "kinetic_energy": "O 100%", "motion": "stretches Cu–O"}, {"frequency_cm-1": 514, "symmetry": "B3g", "relative_intensity": null, "raman_active": true, "kinetic_energy": "O 100%", "motion": "stretches Cu–O"}, {"frequency_cm-1": 615, "symmetry": "B2u (∥ b)", "relative_intensity": 0, "raman_active": false, "kinetic_energy": "O 100%", "motion": "stretches Cu–O"}, {"frequency_cm-1": 617, "symmetry": "B1u (∥ c)", "relative_intensity": 100, "raman_active": false, "kinetic_energy": "O 68%, Cu 32%", "motion": "stretches Cu–O"}, {"frequency_cm-1": 625, "symmetry": "Ag", "relative_intensity": null, "raman_active": true, "kinetic_energy": "O 89%", "motion": "stretches Cu–O"}, {"frequency_cm-1": 628, "symmetry": "Ag", "relative_intensity": null, "raman_active": true, "kinetic_energy": "O 90%", "motion": "stretches Cu–O"}, {"frequency_cm-1": 637, "symmetry": "B3g", "relative_intensity": null, "raman_active": true, "kinetic_energy": "O 73%, Cu 27%", "motion": "stretches Cu–O"}, {"frequency_cm-1": 683, "symmetry": "B2u (∥ b)", "relative_intensity": 13, "raman_active": false, "kinetic_energy": "O 67%, Cu 33%", "motion": "stretches Cu–O"}]}, "ground_state": {"method": "r²SCAN", "program": "dft", "energy_above_hull_meV_per_atom": 0, "magnetic_order": "none"}, "notes_on_the_results": {"notes": ["The Born charges, as means over directions and each element's atoms, are 1.23 for Rb, 1.80 for Cu and −1.52 for O. A line's dipole needn't follow from the mean Born charges, since their principal values run from 0.19 to 4.37 for Cu and from −2.69 to −0.72 for O."]}, "run_times": {"this_property": ["r²SCAN DFPT Γ-point phonons, permittivity and Born charges with their ground state (8 atoms, 96 k-points, further k-points of its own for the field's response): 60 s on 4 vCPUs (Intel Xeon Platinum 8488C)."]}}